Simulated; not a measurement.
{"formula": "CaCo3Ga2", "space_group": "P6/mmm", "property": "optical response and colour of a metal", "method": {"name": "r²SCAN", "program": "dft", "known_error": "In our tests on 21 metals, its reflectance near 633 nm missed the measured one by 4 percentage points in the median, but by 19 to 28 in copper, TiN and AuAl₂, and in an earlier test by 38 in VN."}, "notes": ["The spectrum is that of independent particles, without local fields or spin–orbit coupling. The free electrons' damping isn't calculated, but taken as 0.1 eV. The transitions between bands are smeared by 0.1 eV, and their lifetimes, which would smooth peaks and dips, are left out.", "A reflectance is a flat surface's at normal incidence, and the colour is that of its mirror reflection in daylight. They and ε are means over polarisations. The film is free-standing and has that mean ε, and the sunlight is AM1.5G. The sphere is far smaller than the wavelength, and a value for a range is a mean over photon energy. The dip is the lowest clear local minimum from 390 to 750 nm, and its place is only rough.", "These are the figures of the magnetic order that is given, and can change much with that order. The plasma energy and colour can be far off if the moments are false.", "The lowest plasmon is taken as the first energy at which ε₁ rises through zero with an ε₂ under 2, or under 5 if that zero is sharp. The strongest peak of energy loss can lie far higher. Over 8 eV ε₁ often grazes zero, so the plasmon can be many eV wide, and another zero could have counted. Its energy hasn't been tested against measurement.", "The remaining notes are on the crystal's structure and ground state.", "r²SCAN puts the magnetic metals Cr, Fe and Co too low in energy beside many of their compounds, so one that has been made can seem unstable, most of all where that element is among its competing phases.", "r²SCAN can give a metal moments that are too large, or that the real one lacks, and can choose the wrong order."], "structure": {"cell": {"a": 5.087, "c": 4.054}, "sites": [["Ca", "1a", 0, 0, 0], ["Co", "3g", 0.5, 0, 0.5], ["Ga", "2c", "1/3", "2/3", 0]], "relaxed_in": "r²SCAN", "starting_structure": "a calculated one from the Alexandria database"}, "values": {"unscreened_plasma_energy_of_free_electrons_eV": 3.56, "least_unscreened_plasma_energy_over_polarisations_eV": 3.01, "polarisation_of_plasmon_and_onset": "along c", "lowest_plasmon_eV": 14.71, "interband_onset_eV": null, "reflectance_percent": {"450 nm": 46, "550 nm": 52, "633 nm": 55, "650 nm": 56}, "permittivity_at_633_nm": {"ε1": -3.6, "ε2": 18}, "dip_in_reflectance": {"wavelength_nm": 410, "reflectance_percent": 45}, "interband_ε2": {"0.5 eV": 42, "0.75 eV": 44, "1 eV": 38, "1.25 eV": 28, "1.5 eV": 25, "2 eV": 18, "3 eV": 12, "5 eV": 7.2}, "plasmonic_quality_−ε1/ε2_at_633_nm": 0.2, "colour_CIELAB": {"L*": 77, "a*": 1, "b*": 6, "C*": 6}, "sunlight_absorbed_by_an_opaque_piece_percent": 43, "daylight_through_a_10_nm_film_percent": 30, "width_of_hyperbolic_range_eV": 0.0, "absorption_of_a_small_sphere_in_water_um2_per_um3": {"400 to 700 nm": 18, "700 to 1350 nm": 5.7}, "mean_interband_ε2_from_800_to_2500_nm": 36}, "ground_state": {"method": "r²SCAN", "program": "dft", "energy_above_hull_meV_per_atom": 123, "magnetic_order": "antiferromagnetic"}, "notes_on_the_results": {"notes": ["The free electrons' plasma energy is 3.56 eV (3.0 across c and 4.4 along c). The plasmon is given for light polarised along c, where the crystal conducts best. That polarisation's ε₁ first rises through zero at 0.70 eV, but with an ε₂ of 38 that is too damped to count as a plasmon. The lowest zero that is sharp, or has little loss, is the plasmon at 14.71 eV.", "For light polarised along c, the ε₂ of the transitions between bands is already over 1 at 0.3 eV, the lowest energy that is looked at, so no onset is given. A clear window, in which it stays under 1 just above the plasmon, is looked for only where the plasmon lies under 5 eV.", "At 633 nm, by axis, ε is −1.4 + 15i across c and −8.0 + 24i along c. Depending on the polarisation, it reflects 51% across c and 63% along c, a contrast of 12 points.", "The absorption of a small sphere of it in water has no strong, clear peak between 0.5 and 5 eV, but rises to 69 μm² per μm³ by 5 eV. The sphere's plasmon needs ε₁ near −3.5 and a small ε₂.", "From 2.22 eV to 3.37 eV, ε₁ is negative for one polarisation and positive for another, and that is the widest of several such stretches. But to count as hyperbolic it has to be larger in size than ε₂ in both, and no such range is 0.05 eV wide. Within that stretch it comes nearest at 2.56 eV, where ε is 3.3 + 12i across c and −7.1 + 11i along c."]}, "run_times": {"this_property": ["r²SCAN single point with independent-particle optics (12 atoms, 600 k-points, 184 bands, k·p interpolation between the k-points, spin-polarised): 1.7 min on 16 vCPUs (AMD EPYC)."]}}